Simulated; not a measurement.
{"material": "amorphous Zn₄₉Ga₃₂Sn₁₉ oxide", "family": "amorphous oxide semiconductors", "design": {"base": "Zn", "second": "Ga", "second_percent": 32, "third": "Sn", "third_percent": 19, "fourth": null, "fourth_percent": 0}, "nominal_atomic_percent": {"Ga": 13.62, "O": 57.45, "Sn": 8.09, "Zn": 20.85}, "method": "One cell of this glass, which learned potentials quenched from the melt and DFT then relaxed. One cell's values scatter about the glass's. Springs kept the hot anions from pairing. So fast a quench leaves more disorder than a real glass has, and the composition may really crystallise or unmix. VASP then calculated the cells in r²SCAN+rVV10 at one k-point, without spin. A cell counts as relaxed if no force is over 0.15 eV/Å. A learned potential proposes how the ions follow a strain or a field, and directions in which it slides are pinned. That can leave one cell's modulus a fifth too high. The moduli are Voigt's averages, an upper bound. Neighbours are counted within 1.32 times the cation's usual distance to its three nearest anions, and their means are over the cations. The mean bond length averages each kind of bond's median. The formation energy is from the elements' crystals and molecules, whose runs had their own cutoff and k-meshes, with no correction. The electrons' responses are plain r²SCAN's. ε∞ is from our DFT code, by perturbation theory on a 3×3×3 mesh, with the cells as VASP had relaxed them. The ions' part of κ is VASP's, with Born charges from a finite field at one k-point. The spectrum is VASP's, of independent electrons on a 3×3×3 mesh, with the empty bands raised by HSE06's shift. Tauc's line is fitted where α is 30,000 to 200,000 per cm, and no gap is given where it ends well below the cells' lowest transitions. The index is at 633 nm, from our DFT code's ε∞, with that spectrum's dispersion.", "check_against_measurements": {"summary": "Against measurements on dense films and bulk glasses of oxides and oxynitrides, this method's mean error, and its root-mean-square error in a change, were: density 1% low and 5% (45 cases); Young's modulus 18% low and 21% (29 cases); index 1% high and 3% (34 cases); dielectric constant κ 3% low and 37% (76 cases); Tauc gap 13% low and 23% (31 cases, and 1 with no value). Over amorphous materials of all sorts, they were 1% high and 2% for 50 bond lengths, and 1% high and 13% for 53 coordination numbers. No formation energy or thermal conductivity was compared. Those cases had ε∞ from VASP's finite field at one k-point, so the index and κ with our DFT code's ε∞ haven't been compared with measurements.", "properties": {"density": {"bar": "met", "least_change_taken_as_resolved": "12%"}, "Young's modulus": {"bar": "missed, with an error in a change of 21% (23% among films), against a bar of 11% and 64% for predicting no change", "least_change_taken_as_resolved": "26%"}, "refractive index": {"bar": "missed, with an error in a change of 4.1% among films, against a bar of 3.5% and 19% for predicting no change", "least_change_taken_as_resolved": "7%"}, "dielectric constant κ": {"bar": "missed, with an error in a change of 37% (45% among films), against a bar of 15% and 90% for predicting no change", "least_change_taken_as_resolved": "57%"}, "mean bond length": {"bar": "missed, with an error in a change of 2.7% among films, against a bar of 2% and 22% for predicting no change", "least_change_taken_as_resolved": "4%"}, "mean coordination number": {"bar": "missed, with an error in a change of 13% (15% among films), against a bar of 10% and 69% for predicting no change", "least_change_taken_as_resolved": "17%"}}}, "atoms_in_the_cell": {"Ga": 14, "O": 58, "Sn": 8, "Zn": 21}, "density_g_per_cm3": 5.728, "youngs_modulus_gpa": 105.245, "mean_coordination": 4.791, "mean_bond_length_angstrom": 1.991, "formation_energy_ev_per_atom": -1.754, "static_dielectric_constant": 13.268, "refractive_index": 2.035, "bulk_modulus_gpa": 102.235, "shear_modulus_gpa": 39.613, "electronic_dielectric_constant": 3.969, "hse06_gap_between_levels_at_gamma_ev": 2.961, "failures": [], "structure_from_the_learned_potential": {"cubic_cell_side_angstrom": 10.725, "positions_angstrom": {"Ga": [[8.339, 4.952, 1.632], [7.79, 10.096, 3.411], [4.113, 2.617, 7.234], [6.449, 7.076, 3.67], [1.374, 0.983, 0.115], [4.608, 0.33, 10.48], [4.043, 7.379, 5.812], [5.783, 3.839, 2.054], [9.562, 7.208, 3.393], [9.472, 4.63, 4.942], [4.146, 5.334, 7.929], [7.017, 6.396, 6.667], [3.835, 10.178, 7.475], [1.139, 6.93, 5.802]], "O": [[5.426, 4.29, 10.705], [0.734, 2.66, 10.546], [0.026, 7.57, 7.141], [8.081, 5.009, 6.105], [6.227, 0.293, 3.786], [7.642, 6.191, 0.396], [8.718, 0.932, 2.865], [0.184, 4.906, 8.582], [9.811, 7.826, 1.716], [1.166, 3.048, 2.957], [2.509, 7.772, 4.873], [7.458, 3.285, 1.338], [4.264, 2.749, 1.681], [9.233, 8.259, 9.502], [0.494, 5.128, 5.492], [7.961, 3.97, 8.862], [1.131, 7.625, 10.216], [4.903, 8.146, 3.611], [7.317, 10.453, 8.54], [7.666, 8.011, 7.151], [3.0, 6.189, 6.783], [5.949, 6.08, 8.209], [1.012, 0.049, 1.689], [5.136, 4.068, 6.639], [5.646, 2.313, 8.497], [4.808, 8.93, 6.463], [4.522, 6.842, 1.215], [9.332, 2.846, 4.613], [6.151, 1.206, 0.328], [3.194, 3.762, 8.487], [9.821, 10.365, 7.313], [7.18, 8.648, 2.315], [3.339, 5.07, 3.845], [2.334, 4.821, 0.802], [7.631, 1.872, 6.264], [4.254, 10.277, 1.402], [10.592, 2.251, 7.623], [6.305, 8.25, 10.372], [3.853, 6.392, 9.482], [2.181, 8.011, 1.934], [3.083, 1.364, 10.206], [6.595, 5.464, 2.716], [10.612, 7.94, 4.666], [8.065, 7.484, 4.492], [4.588, 9.863, 9.075], [9.428, 5.355, 3.18], [5.81, 3.061, 3.78], [2.17, 10.439, 6.917], [0.422, 10.588, 9.711], [9.742, 4.541, 0.482], [8.684, 10.104, 0.52], [4.618, 0.929, 6.584], [3.383, 0.208, 3.932], [5.636, 6.395, 5.362], [0.4, 0.78, 4.88], [2.478, 2.793, 6.111], [8.607, 10.178, 5.077], [8.734, 1.735, 9.97]], "Sn": [[9.875, 3.421, 9.446], [9.564, 1.287, 5.991], [2.658, 6.757, 0.324], [9.136, 10.362, 9.302], [8.201, 8.148, 0.516], [9.308, 8.623, 6.145], [5.742, 6.276, 10.319], [6.782, 2.83, 10.037]], "Zn": [[7.415, 2.102, 4.185], [4.902, 9.917, 4.713], [10.604, 6.864, 8.942], [6.424, 0.845, 7.36], [0.879, 0.496, 7.956], [1.331, 3.843, 7.45], [7.096, 3.601, 7.107], [5.254, 8.674, 1.598], [4.74, 1.156, 2.746], [0.559, 3.963, 1.351], [0.519, 8.883, 0.882], [6.321, 8.825, 8.469], [3.238, 6.973, 3.229], [3.38, 3.36, 10.423], [2.932, 3.83, 2.432], [0.0, 1.332, 3.08], [2.266, 0.907, 5.333], [4.997, 4.512, 4.777], [8.048, 1.117, 1.093], [1.801, 3.936, 4.667], [2.6, 9.872, 2.527]]}}, "structure_relaxed_by_dft": {"cubic_cell_side_angstrom": 10.701, "positions_angstrom": {"Ga": [[8.314, 4.95, 1.625], [7.79, 10.078, 3.394], [4.089, 2.595, 7.244], [6.465, 7.07, 3.664], [1.367, 0.98, 0.122], [4.602, 0.331, 10.433], [4.071, 7.381, 5.743], [5.774, 3.837, 2.064], [9.583, 7.198, 3.376], [9.472, 4.628, 4.927], [4.129, 5.341, 7.907], [7.023, 6.396, 6.66], [3.806, 10.128, 7.458], [1.179, 6.93, 5.795]], "O": [[5.4, 4.289, 10.67], [0.705, 2.649, 10.532], [0.044, 7.567, 7.126], [8.106, 5.02, 6.114], [6.224, 0.313, 3.752], [7.628, 6.172, 0.352], [8.723, 0.94, 2.855], [0.15, 4.905, 8.549], [9.794, 7.786, 1.682], [1.161, 3.042, 2.957], [2.524, 7.785, 4.827], [7.437, 3.269, 1.329], [4.266, 2.739, 1.668], [9.198, 8.241, 9.471], [0.513, 5.122, 5.496], [7.904, 3.951, 8.833], [1.131, 7.626, 10.162], [4.911, 8.141, 3.637], [7.276, 10.418, 8.554], [7.656, 8.022, 7.126], [3.002, 6.2, 6.738], [5.934, 6.119, 8.195], [1.008, 0.042, 1.7], [5.154, 4.041, 6.673], [5.519, 2.202, 8.57], [4.836, 8.903, 6.467], [4.495, 6.814, 1.237], [9.299, 2.841, 4.617], [6.142, 1.181, 0.361], [3.153, 3.779, 8.463], [9.791, 10.348, 7.304], [7.175, 8.612, 2.324], [3.336, 5.044, 3.842], [2.313, 4.807, 0.796], [7.598, 1.861, 6.273], [4.217, 10.239, 1.384], [10.559, 2.256, 7.61], [6.268, 8.25, 10.377], [3.832, 6.392, 9.465], [2.15, 7.977, 1.931], [3.067, 1.365, 10.168], [6.61, 5.472, 2.677], [10.627, 7.954, 4.645], [8.088, 7.463, 4.496], [4.546, 9.799, 9.064], [9.434, 5.337, 3.163], [5.811, 3.08, 3.794], [2.142, 10.384, 6.891], [0.416, 10.546, 9.699], [9.71, 4.541, 0.465], [8.679, 10.078, 0.536], [4.601, 0.902, 6.552], [3.384, 0.212, 3.916], [5.65, 6.356, 5.342], [0.396, 0.775, 4.877], [2.482, 2.775, 6.097], [8.586, 10.166, 5.07], [8.7, 1.727, 9.934]], "Sn": [[9.837, 3.415, 9.418], [9.536, 1.284, 5.982], [2.629, 6.741, 0.323], [9.105, 10.341, 9.285], [8.175, 8.128, 0.508], [9.307, 8.611, 6.127], [5.719, 6.273, 10.303], [6.736, 2.814, 10.017]], "Zn": [[7.4, 2.097, 4.169], [4.914, 9.95, 4.737], [10.559, 6.842, 8.917], [6.396, 0.835, 7.364], [0.88, 0.498, 7.943], [1.314, 3.851, 7.418], [7.115, 3.603, 7.056], [5.242, 8.658, 1.602], [4.733, 1.118, 2.678], [0.537, 3.954, 1.357], [0.5, 8.887, 0.847], [6.278, 8.785, 8.432], [3.256, 6.94, 3.195], [3.365, 3.357, 10.386], [2.925, 3.807, 2.414], [0.02, 1.31, 3.066], [2.26, 0.894, 5.314], [4.981, 4.491, 4.802], [8.039, 1.129, 1.095], [1.799, 3.92, 4.658], [2.582, 9.817, 2.554]]}}, "run_times": ["r²SCAN response to a field in our DFT code, 4 runs (101 atoms): 31 to 42 s each on one H100."]}